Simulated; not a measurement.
{"title": "Diffusion of Ti through NiSi₂, by Ni vacancies", "series": ["Guests in NiSi₂, on the Ni site", "Ti in silicides, on a metal's site"], "method": "Plane-wave PAW DFT in our DFT code, in a neutral periodic cell of the ideal crystal, of fixed size, at 0 K, with no zero-point energy or spin–orbit coupling. The learned potential PET-MAD-S 1.6 proposed starting structures, and gives none of the values. r²SCAN relaxed them with quicker settings: a 2×2×2 k-mesh, a smearing of 0.2 eV, coarser grids, larger cores for a host's late metals, and plane waves that fade out around 390 eV. r²SCAN's energies are single points at those structures, on a 5×5×5 mesh (interpolated from a coarser one) with that cutoff at 510 eV and a search for lower electronic and magnetic states, and are extrapolated from a smearing of 0.1 eV to none. PBEsol, RPBE and optB86b-vdW gave single points on the coarse mesh, with spin only where r²SCAN has moments and with those structures stretched to each one's own lattice, and take r²SCAN's correction for the mesh.", "search": "The potential found 28 forms and tried 146 paths between them. r²SCAN then made 27 relaxations, screened the saddles that could matter by single points, and made 19 climbing-image elastic bands, from bent starts. No saddle's vibrations were calculated. The search allows one vacancy, within 6.9 Å of the guest, and at most one host atom on a wrong site, so it leaves out clusters of vacancies. This is diffusion through the perfect lattice, while in a real film grain boundaries are often much faster.", "definitions": "The migration barrier is the highest saddle of the lowest path found on which the guest can travel without end, over the defect's lowest form. The pair has to travel as a whole, so the vacancy must also get round the guest, or leave it and come back. A binding energy is positive where the two attract. The activation energies are the highest saddle over the lone guest on its site, with and without the cost of making the vacancy, and hold at low temperature while few guests are paired. But where a vacancy costs less than the binding energy, most guests on these sites are paired in equilibrium, so the one with equilibrium vacancies counts from the pair, and equals the migration barrier. Clusters aren't allowed for. A guest that prefers another sort of site has to pay that difference too. A removed host atom goes to a reservoir at either of two limits. Each is where the host meets that pure element (face-centred cubic Ni; diamond-cubic Si) or, if that comes first, where the other element's vacancies cost nothing. Each method has its own limits, which are named as in r²SCAN. These are outer bounds, which ignore antisites, the host's other compounds and any that the guest would form. A relaxation volume is by how much the defect would swell a free crystal, and directions are on the conventional cell's three axes.", "known_errors": "Against measurements, the main method's activation energies with equilibrium vacancies, taken at a pure element's chemical potential or midway between the two and not at these records' narrower limits, were 51% off on average (2.25 eV, and at worst 101% too high, for Mo in MoSi₂) for 10 cases in TiC, ZrC, NbC, NiAl, MoSi₂, TiSi₂, CoSi₂ and TiN, and 9 were too high. That misses our mark for the values. The other functionals erred alike. The cell's size and the search's limits explain a part. The rest, which wasn't tested, is probably that real samples are off stoichiometry, and diffuse by clusters of defects or along boundaries. So diffusion in a real film may be many decades faster. The barrier wasn't checked apart from the other terms. In tests, a final mesh 1.6 times as dense moved 9 barriers by 0.01 eV on average (0.4% of their size, and 0.03 eV at most), and 21 vacancies' formation energies by 0.03 eV on average (1.4% of their size, and 0.13 eV at most). Cells of twice the size moved 14 barriers by 0.09 eV on average (3.0% of their size, and 0.39 eV at most), and 12 vacancies' formation energies by 0.07 eV on average (2.3% of their size, and 0.29 eV at most). VASP in our DFT code's place moved 7 barriers by 0.01 eV on average (0.3% of their size, and 0.02 eV at most), and 4 vacancies' formation energies by 0.01 eV on average (0.3% of their size, and 0.02 eV at most). The search can miss a lower path or form. Of 53 routes that a test searched again, twice as hard and with other potentials, 4 ended with a saddle or a resting form over 0.1 eV lower, and 2 with one that much higher, by up to 23% of the barrier. Binding energies are less sure in proportion. The denser mesh moved 7 of them by 0.03 eV on average (9% of their size, and 0.06 eV at most), and the larger cells moved 10 by 0.04 eV (10%, and 0.14 eV at most).", "doubts": ["Some of these results are doubtful; see the notes after them."], "host": {"name": "NiSi₂", "structure": "fluorite", "space_group": "Fm-3m (225)", "r²SCAN lattice constants, Å": [5.386, 5.386, 5.386], "r²SCAN bulk modulus, GPa": 161, "supercell": "192 sites, at least 15.23 Å from their images", "formation energy, eV per atom": {"r²SCAN": -0.35, "PBEsol": -0.45, "RPBE": -0.31, "optB86b-vdW": -0.33}, "r²SCAN mean Bader charges, e": {"Ni": -0.97, "Si": 0.49}, "r²SCAN chemical potentials, in eV from the pure elements'": {"Ni-rich (where Si vacancies cost nothing)": {"Ni": -0.71, "Si": -0.17}, "Si-rich": {"Ni": -1.05, "Si": 0.0}}}, "values": {"migration barrier, eV": {"r²SCAN": 2.2, "PBEsol": 2.16, "RPBE": 1.81, "optB86b-vdW": 2.03}, "vacancy's formation energy, eV": {"against pure Ni": {"r²SCAN": 2.5, "PBEsol": 2.41, "RPBE": 2.22, "optB86b-vdW": 2.18}, "Ni-rich (where Si vacancies cost nothing)": {"r²SCAN": 1.78, "PBEsol": 2.41, "RPBE": 2.22, "optB86b-vdW": 2.18}, "Si-rich": {"r²SCAN": 1.45, "PBEsol": 1.05, "RPBE": 1.28, "optB86b-vdW": 1.2}}, "activation energy with equilibrium vacancies, eV": {"Ni-rich (where Si vacancies cost nothing)": {"r²SCAN": 3.4, "PBEsol": 3.71, "RPBE": 3.37, "optB86b-vdW": 3.47}, "Si-rich": {"r²SCAN": 3.06, "PBEsol": 2.36, "RPBE": 2.43, "optB86b-vdW": 2.49}}, "r²SCAN binding energy of a pair 6.6 Å apart, partly with the quicker settings, eV": 0.01, "the path's highest hop that moves the guest": {"in which": "the guest moves 2.17 Å and an atom of Si moves 2.03 Å", "its top over the lowest pair, eV": {"r²SCAN": 2.02, "PBEsol": 2.16, "RPBE": 1.75, "optB86b-vdW": 2.03}}, "directions": "That barrier is for travel in all three dimensions."}, "rates": {"about": "Each is log₁₀ of a rate in s⁻¹, as ν exp(−E/kT) with that functional's energy. ν is 5.8 THz, the frequency in a sine-shaped well of the limiting hop's r²SCAN height, length and mass. That leaves out the entropy and the number of equivalent hops, which can add two or more decades, and an error of 0.1 eV is 0.75 decades at 400 °C.", "one pair's passages over the highest saddle": {"100 °C": {"r²SCAN": -17.0, "PBEsol": -16.5, "RPBE": -11.7, "optB86b-vdW": -14.7}, "400 °C": {"r²SCAN": -3.7, "PBEsol": -3.4, "RPBE": -0.8, "optB86b-vdW": -2.5}, "800 °C": {"r²SCAN": 2.4, "PBEsol": 2.6, "RPBE": 4.2, "optB86b-vdW": 3.2}}}, "the lowest form, in r²SCAN": {"form": "The guest lies off the sites, 2.28 Å from the nearest. Empty sites: Ni (2.6 Å from the guest), Ni (4.6 Å from the guest).", "guest's nearest atoms' distances, Å": {"Si": [2.43, 2.43, 2.45, 2.48, 2.49, 2.49, 2.49, 2.54], "Ni": [2.78, 2.78, 2.79, 2.79, 2.81]}, "guest's Bader charge, e": 1.11, "guest's Bader volume, Å³": 8.8, "guest's moment, μB": 0.0, "relaxation volume, Å³": 2.2, "atoms around the guest (x y z from it, Å)": "Si -1.39 1.41 -1.42; Si -1.39 -1.42 1.41; Si -1.39 -1.43 -1.43; Si 1.46 1.41 1.41; Si 1.46 -1.42 -1.42; Si 1.46 -1.43 1.41; Si 1.46 1.41 -1.43; Si -1.45 1.48 1.48; Ni 0.07 2.78 -0.01; Ni 0.07 -0.01 2.78; Ni 0.06 -0.01 -2.79; Ni 0.06 -2.79 -0.01; Ni 2.81 -0.01 -0.01"}, "the highest saddle, in r²SCAN": {"on a hop in which": "an atom of Ni moves 2.08 Å", "that atom's nearest atoms' distances, Å": {"Si": [2.24, 2.25, 2.27, 2.65, 2.65, 2.75, 2.89]}, "guest's nearest atoms' distances, Å": {"Si": [2.44, 2.45, 2.47, 2.47, 2.49, 2.52, 2.52, 2.55], "Ni": [2.78, 2.79, 2.8, 2.82]}, "guest's Bader charge, e": 1.17, "guest's Bader volume, Å³": 9.1, "guest's moment, μB": 0.0, "relaxation volume, Å³": 5.9, "atoms around the guest (x y z from it, Å)": "Si 1.48 -1.12 1.58; Si -1.54 -1.21 -1.49; Si -1.43 1.40 1.43; Si 1.51 -1.25 -1.51; Si -0.15 -2.48 0.18; Si 1.40 1.50 1.45; Si 1.42 1.52 -1.43; Si -1.42 1.54 -1.45; Ni 0.00 0.11 -2.78; Ni 2.79 0.12 -0.02; Ni -2.79 0.18 -0.09; Ni 0.00 2.82 -0.02; Ni -2.05 -1.84 1.91"}, "path": {"about": "Energies here are r²SCAN's with the quicker settings, over form A, which is the lowest with the final ones. These hops can be repeated without end, and each round advances the guest by 3.11 Å along [1 1 -1] on average.", "forms": {"A": {"energy, eV": 0.0, "form": "The guest lies off the sites, 2.28 Å from the nearest. Empty sites: Ni (2.6 Å from the guest), Ni (4.6 Å from the guest)."}, "B": {"energy, eV": 0.47, "form": "The guest lies off the sites, 2.24 Å from the nearest. Empty or shared sites: Si (2.3 Å from the guest), Ni (4.6 Å from the guest). An atom of Si (2.5 Å from the guest) stands on a site of Ni."}, "C": {"energy, eV": 0.24, "form": "The guest lies off the sites, 2.27 Å from the nearest. Empty or shared sites: Si (2.3 Å from the guest), Si (4.4 Å from the guest). An atom of Si (2.6 Å from the guest) stands on a site of Ni. An atom of Si (4.0 Å from the guest) stands on a site of Ni."}, "D": {"energy, eV": 1.53, "form": "The guest lies off the sites, 2.23 Å from the nearest. Empty or shared sites: Ni (2.7 Å from the guest), Ni (4.6 Å from the guest). An atom of Si (2.5 Å from the guest) stands on a site of Ni. An atom of Ni (2.6 Å from the guest) stands on a site of Si."}, "E": {"energy, eV": 0.46, "form": "The guest lies off the sites, 2.25 Å from the nearest. Empty or shared sites: Si (2.3 Å from the guest), Ni (2.7 Å from the guest). An atom of Si (2.5 Å from the guest) stands on a site of Ni."}, "F": {"energy, eV": 0.14, "form": "The guest lies off the sites, 2.28 Å from the nearest. Empty sites: Ni (2.6 Å from the guest), Ni (2.6 Å from the guest)."}, "G": {"energy, eV": 0.17, "form": "The guest lies off the sites, 0.87 Å from the nearest. Empty or shared sites: Ni (0.9 Å from the guest), Si (1.5 Å from the guest). An atom of Si (3.0 Å from the guest) stands on a site of Ni."}, "H": {"energy, eV": 0.24, "form": "The guest is on a site of Ni, 0.3 Å from its centre. Empty site: Ni (3.6 Å from the guest)."}}, "hops": [{"from": "A", "to": "B", "in which": "an atom of Si moves 2.26 Å", "top, eV": 1.21}, {"from": "B", "to": "C", "in which": "an atom of Si moves 1.6 Å", "top, eV": 0.7}, {"from": "C", "to": "D", "in which": "an atom of Ni moves 2.6 Å and an atom of Si moves 1.4 Å", "top, eV": 2.2}, {"from": "D", "to": "E", "in which": "an atom of Ni moves 2.08 Å", "top, eV": 2.23}, {"from": "E", "to": "F", "in which": "an atom of Si moves 2.25 Å", "top, eV": 1.17}, {"from": "F", "to": "E", "in which": "an atom of Si moves 2.25 Å", "top, eV": 1.17}, {"from": "E", "to": "D", "in which": "an atom of Ni moves 2.08 Å", "top, eV": 2.23}, {"from": "D", "to": "C", "in which": "an atom of Ni moves 2.6 Å and an atom of Si moves 1.4 Å", "top, eV": 2.2}, {"from": "C", "to": "G", "in which": "the guest moves 2.17 Å and an atom of Si moves 2.03 Å", "top, eV": 2.07}, {"from": "G", "to": "H", "in which": "an atom of Si moves 2.03 Å", "top, eV": 0.53}, {"from": "H", "to": "H", "in which": "the guest moves 0.38 Å", "top, eV": 0.25}, {"from": "H", "to": "G", "in which": "an atom of Si moves 2.03 Å", "top, eV": 0.53}, {"from": "G", "to": "C", "in which": "the guest moves 2.17 Å and an atom of Si moves 2.03 Å", "top, eV": 2.07}, {"from": "C", "to": "B", "in which": "an atom of Si moves 1.6 Å", "top, eV": 0.7}, {"from": "B", "to": "A", "in which": "an atom of Si moves 2.26 Å", "top, eV": 1.21}]}, "notes_on_the_results": {"doubts": ["A host atom's hop limits the path, and atoms can take wrong sites well under its top. Cycles with two host atoms on wrong sites weren't tried, so the barrier is an upper bound."]}, "run_times": ["r²SCAN relaxation of the perfect supercell, in our DFT code (192 atoms): 103 s on 16 vCPUs (AMD EPYC).", "r²SCAN single points at the full cutoff, on the fine mesh with a search for lower electronic states, and on the coarse mesh, in our DFT code, 7 runs (191 to 192 atoms): 67 to 81 s each on one H100.", "single points in PBEsol, RPBE, optB86b-vdW, in our DFT code, 4 runs (191 to 192 atoms): 13 to 59 s each on one H100.", "relaxations of a reference crystal or molecule in each functional, in our DFT code, 8 runs (1 to 8 atoms): 6 to 19 s each on 8 vCPUs (AMD EPYC).", "a search for forms and paths with the learned potential PET-MAD-S 1.6, which only proposes structures (191 atoms): 4,252 s on 16 vCPUs (AMD EPYC).", "a stretch of the search for the lowest path, which is many r²SCAN relaxations and elastic bands, in our DFT code (191 atoms): 724 s on one H100.", "a search for single sites' forms with the learned potential PET-MAD-S 1.6, which only proposes structures, 2 runs (191 to 192 atoms): 253 to 350 s each on 8 vCPUs (AMD EPYC, Intel Xeon).", "r²SCAN relaxations of one site, in our DFT code, 2 runs (191 to 192 atoms): 213 to 442 s each on 8 vCPUs (AMD EPYC, AMD EPYC 9755)."]}